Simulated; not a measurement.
{"formula": "MgAg4Zn2Ga2", "space_group": "C2/m", "property": "Bader charges", "method": {"name": "r²SCAN, with Bader's analysis of the density", "program": "our DFT code", "known_error": "In our tests on over 100 crystals, our DFT code's and VASP's mean charges of an element differed by 0.01 e in the median, and by about 0.3 e at most, in perchlorates, where our DFT code's match a calculation with all the electrons."}, "notes": ["Sites are numbered by element in the order of the structure's list, and are given only where an element's atoms differ by 0.05 e or more.", "A Bader charge is not an oxidation state: in a salt it's usually smaller, and in an alloy it also counts how the atoms share the space.", "Our own script averages the atoms' charges, and gives any maximum of the density on a bond between two like atoms of a non-metal or metalloid to those atoms.", "Electrons between the atoms, as in an electride, count as an atom's unless the density has a maximum there."], "caution": "The crystal's structure or ground state is in some doubt; see the notes after the results.", "values": {"mean_charges_e": {"Mg": 1.58, "Ag": -0.37, "Zn": 0.16, "Ga": -0.21}, "charges_of_unlike_sites_e": {"Ag1": -0.28, "Ag2": -0.46}, "mean_basin_volumes_Å3": {"Mg": 6.0, "Ag": 19.3, "Zn": 14.7, "Ga": 18.2}}, "structure": {"cell": {"a": 11.875, "b": 4.041, "c": 6.506, "beta": 107.79}, "sites": [["Mg", "2a", 0, 0, 0], ["Ag", "4i", 0.2256, 0, 0.3323], ["Ag", "4i", 0.4553, 0, 0.6817], ["Zn", "4i", 0.1087, 0, 0.6417], ["Ga", "4i", 0.3237, 0, -0.0039]], "relaxed_in": "r²SCAN", "starting_structure": "a calculated one from the Alexandria database"}, "ground_state": {"method": "r²SCAN", "program": "our DFT code", "energy_above_hull_meV_per_atom": 52, "magnetic_order": "none"}, "notes_on_the_results": {"notes": ["The remaining notes are on the crystal's structure and ground state.", "The crystal's relaxation moved far from the starting structure."]}, "run_times": {"this_property": ["Our DFT code, r²SCAN single point with Bader charges (9 atoms, 672 k-points): 18 s on 16 vCPUs (AMD EPYC)."]}}